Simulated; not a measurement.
{"formula": "YMg3Co", "space_group": "P2_1/m", "property": "plasma frequency and Fermi velocity", "method": {"name": "r²SCAN", "program": "The DFT code and BoltzTraP2 26.3.1", "known_error": "In our tests on 28 metals, its plasma frequencies missed the measured ones by 13% in the median and were mostly too high, most of all in the magnets Fe and FeSn, at 1.7 and 2.6 times the measured."}, "notes": ["BoltzTraP2 interpolated the bands from 2846 irreducible k-points. The sums over the Fermi surface are at 300 K, without spin–orbit coupling. The plasma frequency is Drude's, unscreened. All electrons are taken to have one mean free path λ, which isn't calculated. Correlations that make electrons heavier are left out.", "These are the figures of the magnetic order that is given, and can change much with that order.", "The remaining notes are on the crystal's structure and ground state.", "r²SCAN puts the magnetic metals Cr, Fe and Co too low in energy beside many of their compounds, so one that has been made can seem unstable, most of all where that element is among its competing phases.", "r²SCAN can give a metal moments that are too large, or that the real one lacks, and can choose the wrong order."], "values": {"plasma_frequency_eV": 2.26, "rms_fermi_velocity_1e5_m_per_s": 2.73, "resistivity_times_mean_free_path_1e-16_ohm_m2": 29.4, "lowest_plasma_frequency_eV": 1.95, "highest_plasma_frequency_eV": 2.63, "resistivity_times_mean_free_path_along_best_axis_1e-16_ohm_m2": 23.0, "resistivity_times_mean_free_path_along_worst_axis_1e-16_ohm_m2": 37.0}, "structure": {"cell": {"a": 5.232, "b": 5.844, "c": 7.256, "beta": 105.1}, "sites": [["Y", "2e", 0.1126, 0.25, 0.4104], ["Mg", "2e", 1.0051, 0.25, 0.8931], ["Mg", "4f", 0.4778, 0.5028, 0.7889], ["Co", "2e", 0.6663, 0.25, 0.5399]], "relaxed_in": "r²SCAN", "starting_structure": "a calculated one from the Alexandria database"}, "ground_state": {"method": "r²SCAN", "program": "dft", "energy_above_hull_meV_per_atom": 111, "magnetic_order": "antiferromagnetic"}, "notes_on_the_results": {"notes": ["The plasma frequency is 2.63 eV at 4° from the normal to the bc plane, 2.14 along b and 1.95 at 4° from c, with a root mean square of 2.26. On their own k-mesh, these sums have 0.56 states per eV and atom at the Fermi level.", "The resistivity times λ is 23.0 × 10⁻¹⁶ Ω m² at 15° from the normal to the bc plane, 31.7 along b and 37.0 at 15° from c, with a harmonic mean of 29.4."]}, "run_times": {"this_property": ["r²SCAN single point with band energies, 15 runs (20 atoms, 240 k-points, spin-polarised): from 51 s (bands at 53 k-points) to 2.2 min (bands at 502 k-points) on 16 vCPUs (AMD EPYC), summing to 26 min.", "BoltzTraP2, band interpolation and Boltzmann transport, 5 runs (20 atoms): from 6 s (22 bands, 391 irreducible k-points) to 61 s (24 bands, 2,846 irreducible k-points) on 4 vCPUs (AMD EPYC), summing to 92 s.", "Together these used 7.0 vCPU-hours."]}}